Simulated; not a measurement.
{"formula": "La2Pt3", "space_group": "Immm", "property": "electric field gradients and quadrupole couplings", "method": {"name": "r²SCAN", "program": "dft", "known_error": "These runs use's own PAW data, which differ from the ground state's."}, "notes": ["The gradients are for atoms at rest. Vzz is the tensor's principal value of largest size. A coupling is the size of eQVzz/h, for the isotope's tabulated quadrupole moment Q (Stone, IAEA, INDC(NDS)-0833, 2021). A site's number counts its element's sites in the structure's order.", "Spin–orbit coupling is left out, which can move the gradients at and beside Pt. In our tests it moved some heavy elements' by next to nothing, and Bi's in Bi₂Se₃ by over half."], "caution": "Some of these results are doubtful; see the notes after them.", "values": {"sites": {"La": {"Vzz_1e21_V_per_m2": -8.87, "asymmetry": 0.88, "isotope": "139La", "quadrupole_coupling_size_MHz": 44.2, "highest_NQR_line_MHz": 8.68}, "Pt1": {"Vzz_1e21_V_per_m2": 36.6, "asymmetry": 0.59, "Vzz_axis": "along c"}, "Pt2": {"Vzz_1e21_V_per_m2": 43.5, "asymmetry": 0.3, "Vzz_axis": "along c"}}}, "structure": {"cell": {"a": 4.18, "b": 6.778, "c": 8.126}, "sites": [["La", "4i", 0, 0, 0.2739], ["Pt", "2b", 0, 0.5, 0.5], ["Pt", "4g", 0, 0.2983, 0]], "relaxed_in": "r²SCAN", "starting_structure": "a calculated one from the Alexandria database"}, "ground_state": {"method": "r²SCAN", "program": "dft", "energy_above_hull_meV_per_atom": 37, "magnetic_order": "none"}, "notes_on_the_results": {"notes": ["By Löwdin's projections in the DFT code, Pt1's d orbitals hold 9.06 electrons, and dxy + dx²−y² − (dxz + dyz)/2 − dz² is 0.00, with z along the axis of Vzz; Pt2's d orbitals hold 9.03 electrons, and dxy + dx²−y² − (dxz + dyz)/2 − dz² is +0.03, with z along the axis of Vzz. These counts move charge from anions to cations, so they compare only between sites with like neighbours, and to about 0.03 electron. A positive imbalance makes Vzz more positive, but uneven p orbitals, which aren't counted, often outweigh it.", "The gradient at Pt1 and Pt2 is what is left of large parts that cancel.", "At La, a coarser mesh of k-points may change the gradient by up to a quarter, or by 0.04 × 10²¹ V/m² where it is small.", "We haven't compared a gradient at Pt1 and Pt2 with measurement, so the known error doesn't cover it.", "Where the asymmetry is near 1, Vzz's sign and axis say little."]}, "run_times": {"this_property": ["r²SCAN single point with electric field gradients (5 atoms, 3,600 k-points): 1.9 min on 4 vCPUs (Intel Xeon).", "r²SCAN single point with electric field gradients on a coarser k-mesh as a check (5 atoms, 1,728 k-points): 28 s on 4 vCPUs (Intel Xeon).", "r²SCAN single point (5 atoms, 768 k-points): 22 s on 4 vCPUs (AMD EPYC).", "Together these used 11 vCPU-minutes."]}}